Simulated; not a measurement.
{"formula": "Zr3TiS8", "space_group": "R-3m", "property": "Seebeck coefficient against doping and temperature", "of": {"carriers": "holes"}, "method": {"name": "Boltzmann equation at a constant relaxation time, on r²SCAN's bands with spin–orbit coupling and without rVV10", "program": "The DFT code and BoltzTraP2 26.3.1", "known_error": "In our tests on 18 doped crystals with gaps under 1 eV in r²SCAN, it missed 76 measured coefficients by 24 μV/K in the median, and nine in ten by under 100."}, "notes": ["BoltzTraP2 interpolated the bands from 465 k-points that symmetry leaves distinct, and misses further points near the edges by about 1 meV.", "Each mass is that of one parabolic band with as many holes and the same conductivity or Seebeck coefficient. Those are of the holes alone, and count the undoped crystal's own among them.", "The values without an axis are for grains of all orientations side by side.", "While one sign of carrier conducts, the coefficient depends on how the relaxation time changes with energy, and not on its length. The second set of values has scattering in proportion to the density of states, which in doped crystals missed measurements by more, nearly always falling short, and sometimes had the wrong sign.", "The highest power factor is sought among the dopings of 10¹⁷ to 10²¹ per cm³ that give the coefficient the carriers' own sign, and leave the Fermi level within 0.5 eV of the gap.", "Doping only moves the Fermi level in the static crystal's bands, which is crude at 10²¹ per cm³. Phonon drag and polarons are left out, and whether the crystal can be so doped or so heated isn't calculated."], "caution": "Some of these results are doubtful; see the notes after them.", "values": {"net_doping_per_cm3": [1e+18, 1e+19, 1e+20, 1e+21], "seebeck_coefficient_microvolt_per_K": {"300 K": [614, 416, 219, 62], "600 K": [672, 488, 291, 113], "900 K": [161, 477, 335, 148]}, "seebeck_coefficient_with_scattering_by_density_of_states_microvolt_per_K": {"300 K": [601, 403, 208, 40], "600 K": [626, 463, 265, 83], "900 K": [20, 417, 302, 114]}, "seebeck_coefficient_by_axis_microvolt_per_K": {"a": {"300 K": [643, 445, 249, 84], "600 K": [699, 527, 330, 139], "900 K": [23, 480, 369, 172]}, "c": {"300 K": [600, 401, 203, 36], "600 K": [652, 458, 259, 76], "900 K": [406, 474, 296, 108]}}, "conductivity_over_relaxation_time_1e18_per_ohm_m_s": {"300 K": [0.033, 0.33, 3.2, 32], "600 K": [0.033, 0.32, 3.2, 32], "900 K": [0.14, 0.34, 3.2, 31]}, "conductivity_over_relaxation_time_by_axis_1e18_per_ohm_m_s": {"a": {"300 K": [0.016, 0.16, 1.7, 26], "600 K": [0.021, 0.21, 2.2, 28], "900 K": [0.13, 0.28, 2.5, 29]}, "c": {"300 K": [0.066, 0.66, 6.4, 43], "600 K": [0.055, 0.54, 5.3, 39], "900 K": [0.15, 0.48, 4.4, 35]}}, "undoped_seebeck_coefficient_microvolt_per_K": {"600 K": 18, "900 K": 39}, "undoped_seebeck_coefficient_with_scattering_by_density_of_states_microvolt_per_K": {"600 K": -311, "900 K": -86}, "undoped_seebeck_coefficient_by_axis_microvolt_per_K": {"a": {"600 K": -243, "900 K": -106}, "c": {"600 K": 477, "900 K": 339}}, "undoped_conductivity_over_relaxation_time_1e18_per_ohm_m_s": {"600 K": 0.0057, "900 K": 0.13}, "undoped_conductivity_over_relaxation_time_by_axis_1e18_per_ohm_m_s": {"a": {"600 K": 0.0055, "900 K": 0.14}, "c": {"600 K": 0.0062, "900 K": 0.13}}, "undoped_carriers_of_each_sign_per_cm3": {"600 K": 8.8e+16, "900 K": 2.2e+18}, "fermi_level_below_the_valence_band_top_eV": {"300 K": [-0.13, -0.07, 0.0, 0.14], "600 K": [-0.3, -0.18, -0.05, 0.13], "900 K": [-0.41, -0.3, -0.12, 0.11]}, "conductivity_mass_in_electron_masses": {"300 K": [0.87, 0.87, 0.87, 0.89], "600 K": [0.88, 0.88, 0.88, 0.89], "900 K": [0.89, 0.89, 0.89, 0.91]}, "seebeck_mass_in_electron_masses": {"300 K": [2.5, 2.5, 2.4, 2.1], "600 K": [2.2, 2.2, 2.2, 2.1], "900 K": [2.1, 2.1, 2.1, 2.0]}, "highest_power_factor_over_relaxation_time_1e10_W_per_m_K2_s": {"300 K": 17, "600 K": 41, "900 K": 68}, "doping_at_that_power_factor_per_cm3": {"300 K": 2e+20, "600 K": 7e+20, "900 K": 9e+20}, "seebeck_coefficient_at_that_power_factor_microvolt_per_K": {"300 K": 162, "600 K": 141, "900 K": 154}, "gap_of_these_bands_eV": 0.77}, "structure": {"cell": {"a": 7.235, "c": 17.923}, "sites": [["Zr", "9d", 0.5, 0, 0.5], ["Ti", "3b", 0, 0, 0.5], ["S", "6c", 0, 0, 0.2482], ["S", "18h", 0.16, 0.84, 0.5792]], "relaxed_in": "r²SCAN+rVV10", "starting_structure": "a calculated one from the Alexandria database"}, "ground_state": {"method": "r²SCAN+rVV10", "program": "dft", "energy_above_hull_meV_per_atom": 26, "magnetic_order": "none"}, "notes_on_the_results": {"notes": ["The undoped crystal's own electrons and holes change the coefficient by 10 μV/K or more up to 10¹⁸ per cm³ at 600 K and up to 10¹⁹ at 900 K, and the second set's often at heavier doping and lower temperature too. Those values hang on the gap, and on giving electrons and holes the same relaxation time. r²SCAN usually makes a gap too narrow. HSE06 gives these bands a gap of 1.28 eV.", "The bands have a gap of 0.77 eV, against a gap of 0.78 eV without spin–orbit coupling.", "Within 0.3 eV of their top, the valence bands have maxima at a point near k = (0.13, 0.12, 0) (one valley), at Γ (one valley, 0.02 eV lower) and at Γ (one valley, 0.13 eV lower). Here k is in the reciprocal axes of the conventional cell. Valleys with a barrier of under 15 meV between them count as one.", "The undoped values hang on the gap, and the coefficient above all on the assumption that electrons and holes have the same relaxation time. At 600 and 900 K the two sets disagree even in its sign, so the bands alone don't settle it. At 600 K they hold only for a perfect crystal, since a real one's defects can outnumber so few carriers. At 300 K the gap is too wide for the sums to give them.", "The remaining notes are on the crystal's structure and ground state.", "The crystal's relaxation began in space group C2/m with 12 atoms in the primitive cell, and ended within 0.03 Å of the higher symmetry of space group R-3m.", "At its size, the gap in r²SCAN+rVV10 is typically 20 to 40% too narrow, by our tests, and can be under half the real one."]}, "run_times": {"this_property": ["r²SCAN single point, 2 runs (12 atoms): 12 s (48 k-points) and 15 s (5×5×5 k-mesh) on 4 vCPUs (AMD EPYC).", "r²SCAN single point with band energies, 4 runs (12 atoms, 100 k-points): from 6 s (bands at 38 k-points) to 13 s (bands at 146 k-points) on 16 vCPUs (AMD EPYC), summing to 34 s.", "r²SCAN+SOC single point with band energies, 3 runs (12 atoms, 72 k-points): from 18 s (bands at 39 k-points) to 54 s (bands at 256 k-points) on 16 vCPUs (AMD EPYC), summing to 1.8 min.", "BoltzTraP2, band interpolation and Boltzmann transport (12 atoms, 11 bands, 465 irreducible k-points): 5 s on 4 vCPUs (AMD EPYC).", "BoltzTraP2, band interpolation and search for valleys (12 atoms, 11 bands, 465 irreducible k-points): 3 s on 4 vCPUs (AMD EPYC).", "Together these used 41 vCPU-minutes."]}}